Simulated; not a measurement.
{"formula": "K4SnO4", "space_group": "P-1", "property": "band gap", "method": {"name": "HSE06, without phonons or spin–orbit coupling, but for the values that name the coupling", "program": "dft"}, "notes": ["The change that spin–orbit coupling makes to the gap is from HSE06 made self-consistent with it.", "Coordinates of k are in the reciprocal axes of the conventional cell."], "structure": {"cell": {"a": 6.502, "b": 6.516, "c": 9.736, "alpha": 71.77, "beta": 79.76, "gamma": 67.15}, "sites": [["K", "2i", 0.2224, 0.4604, 0.1157], ["K", "2i", 0.2417, 0.2622, 0.5258], ["K", "2i", 0.2573, 0.9129, 0.3314], ["K", "2i", 0.2746, 0.0112, 0.9409], ["Sn", "2i", 0.2785, 0.6549, 0.7467], ["O", "2i", 0.0327, 0.7964, 0.8787], ["O", "2i", 0.1324, 0.66, 0.585], ["O", "2i", 0.4641, 0.3419, 0.8544], ["O", "2i", 0.4679, 0.8468, 0.6921]], "relaxed_in": "r²SCAN", "starting_structure": "a measured one from the Crystallography Open Database"}, "values": {"band_gap_eV": 4.01, "gap_type": "indirect", "valence_top_at": "zone-boundary point k = (0.5, 0.5, 0)", "conduction_bottom_at": "Γ", "least_direct_gap_eV": 4.07, "least_direct_gap_at": "Γ", "band_gap_with_spin_orbit_eV": 4.01, "least_direct_gap_with_spin_orbit_eV": 4.07}, "ground_state": {"method": "r²SCAN", "program": "dft", "energy_above_hull_meV_per_atom": 0, "band_gap_eV": 2.98, "band_gap_with_spin_orbit_eV": 2.98, "magnetic_order": "none"}, "notes_on_the_results": {"on_the_method": {"known_error": "In our tests on crystals other than halides to which it gave 4 to 6 eV, HSE06 missed 14 measured band gaps by 0.4 eV on average, nearly always too narrow, and 28 edges of absorption by as much, either way."}}, "run_times": {"this_property": ["HSE06 single point with band energies, 2 runs (18 atoms): 14 s (12 k-points, bands at 1 k-point) and 38 s (32 k-points, bands at 4 k-points) on 16 vCPUs (AMD EPYC).", "HSE06+SOC single point with band energies (18 atoms, 12 k-points, bands at 1 k-point): 77 s on 32 vCPUs (AMD EPYC).", "Together these used 55 vCPU-minutes."]}}